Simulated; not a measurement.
{"formula": "Ba5SrIn4", "space_group": "P4/mmm", "property": "electric field gradients and quadrupole couplings", "method": {"name": "r²SCAN", "program": "dft", "known_error": "In our tests on 74 crystals, 83 quadrupole couplings of various elements lay typically 10% from the measured ones, and within 25% four times in five, though small ones can be far off."}, "notes": ["The gradients are for atoms at rest. Vzz is the tensor's principal value of largest size. A coupling is the size of eQVzz/h, for the isotope's tabulated quadrupole moment Q (Stone, IAEA, INDC(NDS)-0833, 2021). A site's number counts its element's sites in the structure's order.", "Spin–orbit coupling is left out, which can move the gradients at and beside In. In our tests it moved some heavy elements' by next to nothing, and Bi's in Bi₂Se₃ by over half."], "caution": "Some of these results are doubtful; see the notes after them.", "values": {"sites": {"Ba1": {"Vzz_1e21_V_per_m2": 1.09, "asymmetry": 0.0, "isotope": "137Ba", "quadrupole_coupling_size_MHz": 6.25, "highest_NQR_line_MHz": 3.12}, "Ba2": {"Vzz_1e21_V_per_m2": 3.46, "asymmetry": 0.0, "isotope": "137Ba", "quadrupole_coupling_size_MHz": 19.7, "highest_NQR_line_MHz": 9.87}, "Ba3": {"Vzz_1e21_V_per_m2": 0.59, "asymmetry": 0.0, "isotope": "137Ba", "quadrupole_coupling_size_MHz": 3.38, "highest_NQR_line_MHz": 1.69}, "Sr": {"Vzz_1e21_V_per_m2": 2.67, "asymmetry": 0.0, "isotope": "87Sr", "quadrupole_coupling_size_MHz": 19.7, "highest_NQR_line_MHz": 3.28}, "In1": {"Vzz_1e21_V_per_m2": 1.41, "asymmetry": 0.0, "Vzz_axis": "along c", "isotope": "115In", "quadrupole_coupling_size_MHz": 26.3, "highest_NQR_line_MHz": 4.38}, "In2": {"Vzz_1e21_V_per_m2": -2.16, "asymmetry": 0.0, "Vzz_axis": "along c", "isotope": "115In", "quadrupole_coupling_size_MHz": 40.2, "highest_NQR_line_MHz": 6.7}}}, "structure": {"cell": {"a": 4.311, "c": 23.28}, "sites": [["Ba", "1a", 0, 0, 0], ["Ba", "2g", 0, 0, 0.1804], ["Ba", "2g", 0, 0, 0.355], ["Sr", "1d", 0.5, 0.5, 0.5], ["In", "2h", 0.5, 0.5, 0.0909], ["In", "2h", 0.5, 0.5, 0.2713]], "relaxed_in": "r²SCAN", "starting_structure": "a calculated one from the Alexandria database"}, "ground_state": {"method": "r²SCAN", "program": "dft", "energy_above_hull_meV_per_atom": 68, "magnetic_order": "none"}, "notes_on_the_results": {"notes": ["At In1, a coarser mesh of k-points changes the gradient by 8%.", "By Löwdin's projections, In1's p orbital along the axis of Vzz holds 0.65 electrons, and the two across it 0.67 each on average; In2's p orbital along the axis of Vzz holds 0.75 electrons, and the two across it 0.66 each on average. These counts move charge from anions to cations, so they compare only between sites with like neighbours, and to about 0.03 electron. In our tests an imbalance of under 0.2 electron followed the gradient poorly.", "At Ba1, Ba2, Ba3 and Sr, a coarser mesh of k-points may change the gradient by up to a quarter, or by 0.04 × 10²¹ V/m² where it is small."]}, "run_times": {"this_property": ["r²SCAN single point with electric field gradients, 2 runs (10 atoms): 17 s (484 k-points) and 31 s (968 k-points) on 16 vCPUs (Intel Xeon).", "r²SCAN single point (10 atoms, 256 k-points): 56 s on 4 vCPUs (Intel Xeon).", "Together these used 17 vCPU-minutes."]}}